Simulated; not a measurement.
{"fragment": "CH3NC(CH3)NC", "formula": "C4H6N2", "face": "NiAl(110)", "about": "Part of a network of reactions for the thermal atomic layer deposition of NiAl on itself. The slab was cut from the crystal at rev-vdW-DF2's lattice (a = 2.881 Å), and is 6.2 Å thick, with its lowest 50% of atoms held and Al and Ni outermost. In rev-vdW-DF2 it had the lowest surface energy of 8 endings of 5 low-index faces that aren't polar, each in its smallest cell, at chemical potentials midway between those of the film's equilibria with its two neighbouring solids. In rev-vdW-DF2's tests of this slab with Cl, CO and an adatom, a finer k-mesh than the energies' moved an energy of adsorption by up to 0.02 eV (1.2%), a wider cell (where the site was the same) by 0.01 eV (1.1%), and more held layers by 0.04 eV (2.9%), where the percentages are of those energies' mean size.", "method": "Plane-wave PAW DFT. rev-vdW-DF2 made the structures and vibrations, from starts that learned potentials proposed, and r²SCAN+rVV10, optB88-vdW and RPBE are single points on those structures. optB88-vdW is close kin to rev-vdW-DF2, so their agreement shows little, and RPBE has no dispersion, so it binds large fragments too weakly. A star marks what is adsorbed. Each fragment is alone in its cell on a clean face, where a film that grows is crowded and rough. Energies are electronic, with no zero-point energy unless they say so. The slab is Al32Ni32, with its lowest 32 atoms held, in a cell of 0.94 nm² by 25 Å, with a dipole correction. Its k-mesh is 2×2 shifted for structures and 3×3 for energies, which are extrapolated from a Gaussian smearing of 0.2 eV. Each energy had a search for lower electronic states. rev-vdW-DF2's also tested for a magnet, and the other methods have spin only where it found one. Free molecules and solids were relaxed in rev-vdW-DF2 too, in cells and meshes of their own, and each method has one cutoff for them and the slab. Atoms count as bonded within 1.22 times the sum of their covalent radii plus 0.1 Å, and hollows of different stacking aren't told apart. Wavenumbers are with the slab held still, so by the reduced mass the stretch of a bond to one of its atoms is too low, by up to about half where that atom is much the lighter.", "search": "The learned potential PET-MAD relaxed 112 starts, which were made by docking it at random sites. It then tried 96 changes to the lowest. Another learned potential relaxed 144 more starts. DFT relaxed 5 of the proposed structures.", "known_errors": ["Against 9 binding energies of H, O and small molecules on Ru, Rh and Ir, derived from measurements, the mean absolute error was 0.33 eV (29% of the mean size) in rev-vdW-DF2, 0.49 (43%) in r²SCAN+rVV10, 0.33 (29%) in optB88-vdW and 0.29 (25%) in RPBE. In rev-vdW-DF2, all of them were too strong. RPBE's error is mostly that of NH₃ and two alkanes, which it binds too weakly or not at all. In rev-vdW-DF2, 7 differences between them of over 0.2 eV (0.61 on average) were 25% off, and 100% had the right sign. So rev-vdW-DF2 missed our pass mark (0.2 eV and 25%, with differences under 50% off and 85% right in sign). Trends between faces are barely tested. No measured case had a halogen, a precursor or a large ligand, or was on Mo or a compound.", "A random 75 early fragments were searched again, about three times as hard and from another seed. In rev-vdW-DF2 that found a state over 0.1 eV lower (3% of a mean formation energy) in 6 of them, by at most 0.8 eV. The larger ones among them had had about 50 to 65 starts on PET-MAD, where later ones have 112."], "formation_energy_eV": {"reaction": "4 CH4(g) + 2 NH3(g) → CH3NC(CH3)NC* + 8 H2(g)", "rev-vdW-DF2": 4.82, "r²SCAN+rVV10": 5.48, "optB88-vdW": 4.68, "RPBE": 6.54, "range": "1.86 eV, 35% of their mean size (0.80 eV without RPBE)", "signs": "agree"}, "in_rev-vdW-DF2": {"bonded": "C to 2 Al and 2 Ni; N to 1 Al", "bonds_to_the_slab_Å": {"C1–Ni(s)": [1.93, 1.93], "C1–Al(s)": [2.13, 2.35], "N8–Al(s)": [1.95]}, "own_bonds_Å": {"C1–N2": 1.32, "N2–C3": 1.33, "C3–C4": 1.5, "C3–N8": 1.34, "N8–C9": 1.46}, "bader_charge_e": -1.51, "bader_charges_e": {"C1": -0.47, "N2": -1.19, "C3": 1.02, "C4": 0.03, "N8": -1.34, "C9": 0.33}, "work_function_eV": {"clean": 4.89, "with_it": 4.07}, "d_band_centre_of_the_bonded_atoms_when_clean_eV": -1.53, "largest_move_of_a_slab_atom_Å": 0.33, "poses_and_their_eV_above_it_on_the_structures_mesh": [["C to 2 Al and 2 Ni; N to 1 Al", 0.0], ["C to 2 Al and 2 Ni; N to 1 Al and 1 Ni; N to 1 Al", 0.12], ["C to 1 Al and 2 Ni; N to 1 Al", 0.28], ["C to 2 Al and 2 Ni; N to 1 Ni", 0.49]], "structure_Å": "C1 0.00 0.00 0.97; N2 0.06 -0.04 2.29; C3 0.99 -0.71 2.96; C4 0.95 -0.68 4.46; H5 0.09 -0.08 4.78; H6 1.87 -0.26 4.87; H7 0.85 -1.70 4.87; N8 1.94 -1.38 2.28; C9 2.95 -2.10 3.03; H10 3.64 -2.59 2.33; H11 2.51 -2.88 3.67; H12 3.54 -1.42 3.67; Al(s) 1.85 -1.31 0.33; Al(s) -1.54 1.09 -0.02; Ni(s) -0.79 -1.42 -0.08; Ni(s) 1.08 1.22 -0.08"}, "run_times": ["a search for a fragment's poses with the learned potential PET-MAD (76 atoms): 745 s on 16 vCPUs (AMD EPYC).", "relaxations with a learned potential, and not DFT (76 atoms): 10 s on one shared H100.", "rev-vdW-DF2 relaxation of a slab, 6 runs (64 to 76 atoms): 23 to 210 s each on 16 vCPUs (AMD EPYC, Intel Xeon).", "rev-vdW-DF2 single point on a slab, with a search for lower electronic states, 3 runs (64 to 76 atoms): 12 to 239 s each on 16 vCPUs (AMD EPYC).", "r²SCAN+rVV10 single point on a slab, with a search for lower electronic states, 2 runs (64 to 76 atoms): 68 to 164 s each on 16 vCPUs (AMD EPYC).", "optB88-vdW single point on a slab, with a search for lower electronic states, 2 runs (64 to 76 atoms): 25 to 50 s each on 16 vCPUs (AMD EPYC, Intel Xeon).", "RPBE single point on a slab, with a search for lower electronic states, 2 runs (64 to 76 atoms): 17 to 34 s each on 16 vCPUs (AMD EPYC).", "rev-vdW-DF2 force constants of an adsorbate by finite differences in the DFT code, 2 runs (76 atoms): 503 to 532 s each on 16 vCPUs (AMD EPYC)."]}